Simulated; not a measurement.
{"material": "P6₄22 TaSi₂(0001) on Imm2 Cu₂SnTe₃(101)", "family": "joints between two conductors", "design": {"substrate": "Cu2SnTe3", "film": "TaSi2", "fit": 1}, "method": "One abrupt interface between two stoichiometric slabs in vacuum, at 0 K, with the film strained to the substrate. Indices are on the axes of each space group's standard setting. Each crystal was relaxed beforehand in r²SCAN+rVV10 in VASP. The learned potential PET-MAD ranked its faces and endings, and with D3 chose the arrangement, and but for magnetic metals and some other magnets set the film's thinning and inner displacements and each slab's far face, which DFT holds as they are. r²SCAN+rVV10 in our DFT code (PAW, 480 eV, dipole correction) relaxed up to 6 Å on each side of the interface, and the same atoms of each slab alone, for up to three pairs of endings. The values are those of the pair with the highest work of separation less the cost of its two cuts, which is the potential's less what the bare slabs gain in DFT.", "check_against_measurements": {"summary": "The works were compared with published values for 30 pairs. The 6 pairs of solid elements, whose values rest on estimated surface energies, were 0.27 J/m² off (root mean square), but the 24 of a metal on a carbide, nitride or boride, mostly measured as liquid drops and then raised by 28% (the median by which the solid metals' calculated surface energies exceed their liquids' measured surface tensions), were 1.3 J/m² too high on average, and their differences hardly beat predicting none (1.15 against 1.26 J/m²). The work functions of 41 faces, nearly all of elements, were 0.31 eV off, and 0.11 eV too low on average. Works between other compounds, and the distance, are unchecked. About a fifth of the library was added after this comparison: most of its magnets, ordered alloys and semimetals, every crystal of over 24 atoms, and those with Pr, Nd or a noble gas.", "properties": {"work of separation": {"bar": "missed, with an error in a change of 1.18 J/m², against a bar of 0.45 and 1.44 for predicting no change", "least_change_taken_as_resolved": "1.45 J/m²"}, "contact potential": {"bar": "missed, with an error in a change of 0.41 eV, against a bar of 0.30 and 0.82 for predicting no change", "least_change_taken_as_resolved": "0.45 eV"}}}, "warnings": ["Nothing tests how far the two crystals would react in time, or whether this interface could be grown. Other faces, endings or oxygen contents can give very different values."], "caution": "Some of these results are doubtful; see the notes after them.", "substrate": {"formula": "Cu2SnTe3", "space_group": "Imm2", "lattice_lengths_A": [4.349, 12.919, 6.039], "face": "(101)", "cells_in_the_ending": 1, "outer_planes_before_relaxing": "Cu₂Sn, Te₃ at 0.9 Å", "on_the_relaxed_bare_face": "each element's outermost atom lies at a depth of 0.0 Å for Sn, 1.3 Å for Cu and 1.3 Å for Te", "bare_work_function_eV": 4.43}, "film": {"formula": "TaSi2", "space_group": "P6_422", "lattice_lengths_A": [4.767, 4.767, 6.553], "face": "(0001)", "cells_in_the_ending": 1, "outer_planes_before_relaxing": "TaSi₂, TaSi₂ at 2.2 Å", "on_the_relaxed_bare_face": "each element's outermost atom lies at a depth of 0.0 Å for Si and 0.2 Å for Ta", "note": "The lattice lengths are the unstrained crystal's, and the bare levels the strained film's.", "bare_work_function_eV": 4.37}, "fit": "7 cells of TaSi₂(0001) on 3 of Cu₂SnTe₃(101), with [1-540] along [31-3], in 144.2 Å² and 198 atoms; the film is strained by +2.4% and +2.2% in the plane and −0.7% along its normal", "values": {"work_of_separation_J_per_m2": 1.92, "shortest_distance_across_A": 2.25, "contact_potential_eV": -0.06}, "standard_errors": {}, "definitions": {"work_of_separation_J_per_m2": "The energy to part the interface into two relaxed slabs, with the film still strained.", "shortest_distance_across_A": "The shortest distance between an atom of the substrate and one of the film.", "contact_potential_eV": "The film's work function less the substrate's, on the bare faces that join."}, "search": ["the learned potential PET-MAD, with D3's dispersion, relaxed 32 placings, and has a work of separation of 1.85 J/m² for this one", "Cu₂SnTe₃ ends, before relaxing and in one cell of its face, in Cu₂Sn, Te₃ at 0.9 Å", "TaSi₂ ends, before relaxing and in one cell of its face, in TaSi₂, TaSi₂ at 2.2 Å", "TaSi₂ is chiral, and the search may have laid it in either hand"], "other_endings": [], "bonding": "shortest distance across 2.25 Å (Si–Cu, the film's atom first); contacts within 1.17 times their covalent radii and 0.7 Å of both atoms' shortest: Si–Cu 8.3 per nm² at 2.25–2.46 Å, Si–Sn 1.4 per nm² at 2.70–2.71 Å, Ta–Sn 0.7 per nm² at 2.73 Å, Ta–Te 3.5 per nm² at 2.77–3.43 Å, Si–Te 0.7 per nm² at 2.78 Å, Ta–Cu 5.5 per nm² at 2.82–2.99 Å", "structure": {"cell_A": [[-11.163, -6.46, 0.0], [11.163, -6.46, 0.0], [0.0, 0.0, 38.4]], "symbols": "Te Te Te Sn Cu Cu Te Te Te Sn Cu Cu Te Te Te Sn Cu Cu Te Te Te Sn Cu Cu Te Te Te Sn Cu Cu Te Te Te Sn Cu Cu Te Te Te Sn Cu Cu Te Te Te Sn Cu Cu Te Te Te Sn Cu Cu Te Te Te Sn Cu Cu Te Te Te Sn Cu Cu Te Te Te Sn Cu Cu Ta Si Si Ta Si Si Ta Si Si Ta Si Si Ta Si Si Ta Si Si Ta Si Si Ta Si Si Ta Si Si Ta Si Si Ta Si Si Ta Si Si Ta Si Si Ta Si Si Ta Si Si Ta Si Si Ta Si Si Ta Si Si Ta Si Si Ta Si Si Ta Si Si Ta Si Si Ta Si Si Ta Si Si Ta Si Si Ta Si Si Ta Si Si Ta Si Si Ta Si Si Ta Si Si Ta Si Si Ta Si Si Ta Si Si Ta Si Si Ta Si Si Ta Si Si Ta Si Si Ta Si Si Ta Si Si Ta Si Si Ta Si Si Ta Si Si", "substrate_atoms": 72, "positions_from_the_learned_potential_A": [[0.05, -4.17, 6.94], [-3.67, -2.3, 6.94], [10.95, -6.46, 6.94], [6.16, -6.46, 7.71], [-1.27, -2.16, 7.85], [2.45, -4.3, 7.85], [-4.89, -4.14, 10.42], [-1.17, -2.32, 10.42], [6.01, -6.46, 10.61], [8.75, -6.46, 11.29], [1.18, -2.2, 11.39], [-2.54, -4.26, 11.39], [-2.36, -4.13, 13.93], [5.09, -8.79, 13.93], [8.44, -6.41, 14.09], [4.07, -6.45, 15.2], [-3.7, -2.19, 14.79], [0.04, -4.35, 14.6], [-1.04, -3.85, 17.77], [-4.08, -2.66, 17.25], [2.63, -6.16, 18.24], [-2.11, -6.57, 17.87], [-2.21, -1.68, 18.87], [-5.65, -5.22, 18.98], [-3.67, -10.63, 6.94], [3.77, -2.3, 6.94], [-3.94, -6.46, 6.94], [-8.72, -6.46, 7.71], [-4.99, -8.62, 7.85], [-1.27, -10.76, 7.85], [2.55, -4.14, 10.42], [-4.89, -8.78, 10.42], [-8.87, -6.46, 10.61], [-6.13, -6.46, 11.29], [-2.54, -8.66, 11.39], [4.9, -4.26, 11.39], [5.09, -4.13, 13.93], [1.37, -2.33, 13.93], [-6.23, -6.47, 14.18], [-11.14, -6.46, 14.7], [3.76, -2.19, 14.85], [-3.75, -10.67, 15.0], [7.15, -4.54, 17.64], [2.92, -2.69, 17.23], [10.52, -6.34, 17.41], [5.57, -6.9, 17.93], [4.88, -3.0, 18.85], [1.03, -4.38, 19.05], [3.77, -10.63, 6.94], [0.05, -8.76, 6.94], [3.51, -6.46, 6.94], [-1.28, -6.46, 7.71], [2.45, -8.62, 7.85], [-4.99, -4.3, 7.85], [-1.17, -10.6, 10.42], [2.55, -8.78, 10.42], [-1.43, -6.46, 10.61], [1.31, -6.46, 11.29], [4.9, -8.66, 11.39], [1.18, -10.72, 11.39], [1.37, -10.59, 13.93], [-2.36, -8.79, 13.93], [1.27, -6.52, 14.24], [-3.42, -6.46, 15.11], [0.0, -8.66, 14.91], [-7.41, -4.29, 14.84], [3.64, -10.71, 17.43], [-0.1, -8.76, 17.72], [-4.97, -7.44, 17.89], [-9.07, -6.6, 18.18], [2.32, -9.01, 18.9], [-1.6, -10.58, 18.77], [-3.91, -3.47, 31.35], [5.07, -8.13, 31.46], [-1.74, -5.27, 31.46], [-3.12, -5.78, 29.29], [-2.57, -2.95, 29.28], [-5.26, -4.0, 29.28], [-1.53, -3.94, 27.13], [7.57, -8.53, 27.13], [-4.24, -4.88, 27.13], [-3.92, -3.47, 24.94], [5.07, -8.05, 24.96], [-1.75, -5.36, 24.96], [-3.13, -5.79, 22.79], [-2.57, -2.93, 22.78], [-5.25, -4.0, 22.76], [-1.46, -3.93, 20.65], [-3.7, -2.18, 20.62], [-4.06, -4.67, 20.6], [0.87, -4.4, 31.35], [-1.31, -2.6, 31.46], [3.04, -6.19, 31.46], [1.66, -6.7, 29.29], [2.21, -3.87, 29.28], [-0.48, -4.93, 29.28], [3.26, -4.86, 27.13], [1.19, -2.99, 27.13], [0.54, -5.8, 27.13], [0.86, -4.41, 24.96], [-1.33, -2.51, 24.98], [3.04, -6.29, 24.97], [1.67, -6.72, 22.81], [2.22, -3.9, 22.82], [-0.49, -4.92, 22.81], [3.3, -4.82, 20.7], [1.3, -2.85, 20.71], [0.42, -5.92, 20.71], [10.44, -6.24, 31.35], [-2.91, -10.9, 31.46], [1.45, -1.58, 31.46], [0.07, -2.09, 29.29], [0.62, -12.18, 29.28], [9.09, -6.77, 29.28], [-9.5, -6.71, 27.13], [-0.41, -11.3, 27.13], [-1.05, -1.18, 27.13], [10.41, -6.24, 24.98], [-2.91, -10.82, 24.98], [1.42, -1.67, 25.0], [0.05, -2.09, 22.86], [0.6, -12.15, 22.9], [9.07, -6.76, 22.78], [-9.49, -6.7, 20.88], [-0.43, -11.41, 20.69], [-0.88, -1.01, 20.66], [5.65, -5.32, 31.35], [3.47, -3.52, 31.46], [7.82, -7.11, 31.46], [6.45, -7.63, 29.29], [7.0, -4.79, 29.28], [4.31, -5.85, 29.28], [8.04, -5.78, 27.13], [5.97, -3.92, 27.13], [5.33, -6.72, 27.13], [5.65, -5.32, 24.96], [3.46, -3.44, 24.99], [7.82, -7.21, 24.96], [6.45, -7.61, 22.8], [7.02, -4.8, 22.82], [4.31, -5.84, 22.82], [8.05, -5.71, 20.63], [5.95, -3.99, 20.69], [5.36, -6.64, 20.6], [-7.1, -7.16, 31.35], [1.88, -11.83, 31.46], [-4.93, -8.96, 31.46], [4.85, -3.01, 29.29], [-5.76, -6.64, 29.28], [-8.45, -7.7, 29.28], [-4.72, -7.63, 27.13], [-6.79, -5.76, 27.13], [-7.43, -8.57, 27.13], [-7.09, -7.16, 24.99], [1.89, -11.74, 25.0], [-4.93, -9.05, 24.99], [4.86, -3.02, 22.88], [-5.75, -6.63, 22.84], [-8.45, -7.71, 22.92], [-4.78, -7.66, 20.69], [-6.95, -5.94, 20.76], [-7.44, -8.49, 20.73], [2.46, -9.01, 31.35], [0.28, -7.21, 31.46], [-6.53, -4.34, 31.46], [-7.91, -4.86, 29.29], [3.81, -8.48, 29.28], [1.12, -9.54, 29.28], [4.85, -9.47, 27.13], [2.78, -7.61, 27.13], [2.14, -10.41, 27.13], [2.46, -9.01, 24.96], [0.28, -7.12, 24.96], [-6.5, -4.43, 24.98], [-7.91, -4.84, 22.87], [3.83, -8.51, 22.82], [1.09, -9.5, 22.81], [4.83, -9.48, 20.67], [2.88, -7.59, 20.68], [2.01, -10.49, 20.71], [-2.32, -8.09, 31.35], [-4.5, -6.29, 31.46], [-0.15, -9.88, 31.46], [-1.53, -10.4, 29.29], [-0.98, -7.56, 29.28], [-3.67, -8.62, 29.28], [0.07, -8.55, 27.13], [-2.0, -6.69, 27.13], [-2.65, -9.49, 27.13], [-2.32, -8.09, 24.96], [-4.48, -6.19, 24.97], [-0.15, -9.97, 24.98], [-1.54, -10.38, 22.84], [-0.99, -7.57, 22.79], [-3.69, -8.62, 22.83], [-0.01, -8.63, 20.65], [-2.06, -6.78, 20.56], [-2.7, -9.42, 20.66]], "relaxed_positions_A": [[0.05, -4.17, 6.94], [-3.67, -2.3, 6.94], [10.95, -6.46, 6.94], [6.16, -6.46, 7.71], [-1.27, -2.16, 7.85], [2.45, -4.3, 7.85], [-4.89, -4.14, 10.42], [-1.17, -2.32, 10.42], [6.01, -6.46, 10.61], [8.75, -6.46, 11.29], [1.18, -2.2, 11.39], [-2.54, -4.26, 11.39], [-2.36, -4.13, 13.93], [5.09, -8.79, 13.93], [8.43, -6.42, 14.09], [4.06, -6.46, 15.17], [-3.7, -2.19, 14.8], [0.05, -4.35, 14.56], [-0.89, -3.71, 17.73], [-4.05, -2.56, 17.28], [2.54, -6.19, 18.28], [-2.15, -6.36, 17.93], [-2.2, -1.68, 18.91], [-5.7, -5.26, 19.02], [-3.67, -10.63, 6.94], [3.77, -2.3, 6.94], [-3.94, -6.46, 6.94], [-8.72, -6.46, 7.71], [-4.99, -8.62, 7.85], [-1.27, -10.76, 7.85], [2.55, -4.14, 10.42], [-4.89, -8.78, 10.42], [-8.87, -6.46, 10.61], [-6.13, -6.46, 11.29], [-2.54, -8.66, 11.39], [4.9, -4.26, 11.39], [5.09, -4.13, 13.93], [1.37, -2.33, 13.93], [-6.22, -6.43, 14.19], [-11.14, -6.45, 14.7], [3.78, -2.15, 14.78], [-3.74, -10.67, 14.97], [7.18, -4.46, 17.6], [3.02, -2.58, 17.15], [10.47, -6.28, 17.42], [5.56, -6.79, 17.88], [4.89, -3.03, 18.81], [0.97, -4.47, 19.16], [3.77, -10.63, 6.94], [0.05, -8.76, 6.94], [3.51, -6.46, 6.94], [-1.28, -6.46, 7.71], [2.45, -8.62, 7.85], [-4.99, -4.3, 7.85], [-1.17, -10.6, 10.42], [2.55, -8.78, 10.42], [-1.43, -6.46, 10.61], [1.31, -6.46, 11.29], [4.9, -8.66, 11.39], [1.18, -10.72, 11.39], [1.37, -10.59, 13.93], [-2.36, -8.79, 13.93], [1.26, -6.53, 14.26], [-3.42, -6.45, 15.08], [-0.0, -8.68, 14.93], [-7.42, -4.27, 14.86], [3.64, -10.66, 17.48], [-0.18, -8.7, 17.72], [-4.98, -7.43, 17.9], [-9.09, -6.58, 18.22], [2.32, -8.99, 18.96], [-1.63, -10.56, 18.79], [-3.93, -3.5, 31.38], [5.06, -8.16, 31.5], [-1.75, -5.29, 31.5], [-3.13, -5.81, 29.32], [-2.58, -2.97, 29.32], [-5.27, -4.03, 29.32], [-1.54, -3.96, 27.17], [7.55, -8.56, 27.17], [-4.25, -4.9, 27.16], [-3.93, -3.5, 24.97], [5.06, -8.07, 24.98], [-1.75, -5.4, 24.98], [-3.14, -5.79, 22.78], [-2.56, -2.94, 22.76], [-5.27, -4.06, 22.75], [-1.48, -3.99, 20.64], [-3.74, -2.24, 20.59], [-4.05, -4.66, 20.53], [0.86, -4.42, 31.38], [-1.32, -2.62, 31.5], [3.03, -6.21, 31.5], [1.65, -6.73, 29.32], [2.2, -3.89, 29.32], [-0.49, -4.95, 29.32], [3.25, -4.88, 27.17], [1.18, -3.02, 27.17], [0.53, -5.82, 27.16], [0.85, -4.43, 24.99], [-1.35, -2.53, 25.0], [3.05, -6.32, 25.0], [1.67, -6.75, 22.82], [2.2, -3.91, 22.82], [-0.5, -4.93, 22.81], [3.3, -4.83, 20.71], [1.35, -2.86, 20.68], [0.37, -6.03, 20.73], [10.43, -6.26, 31.38], [-2.92, -10.93, 31.5], [1.43, -1.6, 31.5], [0.06, -2.11, 29.32], [0.61, -12.2, 29.32], [9.08, -6.8, 29.32], [-9.51, -6.73, 27.17], [-0.42, -11.32, 27.17], [-1.06, -1.21, 27.16], [10.4, -6.27, 25.01], [-2.93, -10.83, 25.01], [1.44, -1.71, 25.02], [0.06, -2.13, 22.85], [0.59, -12.14, 22.92], [9.07, -6.82, 22.79], [-9.5, -6.73, 20.92], [-0.46, -11.46, 20.68], [-0.84, -1.0, 20.65], [5.64, -5.34, 31.38], [3.46, -3.54, 31.5], [7.81, -7.14, 31.5], [6.43, -7.65, 29.32], [6.98, -4.82, 29.32], [4.29, -5.87, 29.32], [8.03, -5.81, 27.17], [5.96, -3.94, 27.17], [5.32, -6.74, 27.16], [5.64, -5.35, 24.99], [3.44, -3.45, 25.02], [7.83, -7.24, 24.99], [6.46, -7.63, 22.8], [7.01, -4.81, 22.83], [4.3, -5.87, 22.83], [8.06, -5.72, 20.66], [5.94, -4.0, 20.65], [5.41, -6.61, 20.58], [-7.12, -7.19, 31.38], [1.87, -11.85, 31.5], [-4.94, -8.98, 31.5], [4.84, -3.04, 29.32], [-5.77, -6.66, 29.32], [-8.46, -7.72, 29.32], [-4.73, -7.65, 27.17], [-6.8, -5.79, 27.17], [-7.44, -8.59, 27.16], [-7.1, -7.19, 25.02], [1.86, -11.74, 25.02], [-4.92, -9.09, 25.02], [4.86, -3.07, 22.9], [-5.76, -6.63, 22.83], [-8.45, -7.79, 22.92], [-4.84, -7.71, 20.65], [-6.99, -6.04, 20.75], [-7.41, -8.58, 20.7], [2.45, -9.03, 31.38], [0.27, -7.24, 31.5], [-6.54, -4.37, 31.5], [-7.92, -4.88, 29.32], [3.8, -8.51, 29.32], [1.11, -9.57, 29.32], [4.84, -9.5, 27.17], [2.77, -7.63, 27.17], [2.13, -10.44, 27.16], [2.45, -9.03, 24.98], [0.25, -7.14, 24.99], [-6.5, -4.46, 24.99], [-7.94, -4.85, 22.84], [3.83, -8.54, 22.81], [1.08, -9.53, 22.79], [4.85, -9.51, 20.66], [3.01, -7.54, 20.67], [1.91, -10.52, 20.67], [-2.33, -8.11, 31.38], [-4.51, -6.31, 31.5], [-0.16, -9.91, 31.5], [-1.54, -10.42, 29.32], [-0.99, -7.59, 29.32], [-3.68, -8.64, 29.32], [0.06, -8.58, 27.17], [-2.01, -6.71, 27.17], [-2.66, -9.51, 27.16], [-2.34, -8.11, 24.99], [-4.51, -6.21, 24.99], [-0.15, -10.0, 25.01], [-1.56, -10.4, 22.86], [-0.99, -7.61, 22.81], [-3.73, -8.64, 22.85], [-0.13, -8.72, 20.62], [-2.12, -6.83, 20.59], [-2.75, -9.47, 20.69]], "largest_force_eV_per_A": 0.061}, "notes_on_the_results": {"warnings": ["Cu₂SnTe₃ has few states at its Fermi level, which its faces, strain or doping can therefore move, and it's calculated without spin–orbit coupling.", "The joined cell has rearranged, moving an atom of Cu in Cu₂SnTe₃ by 1.7 Å, and another search could end elsewhere."]}, "run_times": ["structure search with the learned potential PET-MAD and D3 (198 atoms): 428 s on 16 vCPUs (AMD EPYC).", "r²SCAN+rVV10 relaxation of a slab in our DFT code, 3 runs (72 to 198 atoms): 70 to 707 s each on 16 vCPUs (AMD EPYC, Intel Xeon).", "r²SCAN+rVV10 single point of a slab in our DFT code (198 atoms): 385 s on 60 vCPUs (Intel Xeon).", "r²SCAN+rVV10 single point of a slab in our DFT code, 2 runs (72 to 126 atoms): 91 to 356 s each on 16 vCPUs (Intel Xeon)."]}